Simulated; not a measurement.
{"material": "WSe₂ on MoSeS", "family": "stacked monolayers of transition-metal dichalcogenides", "design": {"first": "MoSeS", "second": "WSe2"}, "what": "The band offsets of one monolayer on another. The barrier for an electron is the second sheet's conduction edge less the first's, and for a hole the first's valence edge less the second's. Where a sheet's two faces are of different elements, the one named last faces the other sheet. A polar sheet's free structure may be given either way up. No sheet's stability was tested. Structures are Cartesian, in Å.", "method": "Each free sheet is relaxed in r²SCAN+rVV10 within its structure type, after a rough relaxation in PBEsol. Its band edges against the vacuum are HSE06's, with r²SCAN's shift by spin–orbit coupling. A slightly strained common cell, relaxed in r²SCAN+rVV10, adds the dipole that joining makes. It stands for a twisted or incommensurate stack, on which the spacing and binding depend. The sheets' mixing of states and screening of each other are left out, as are excitons, and an alloy is one ordered cell. All is in VASP, without spin polarisation.", "check_against_measurements": {"summary": "Five measured barriers for electrons, all between dichalcogenides of Mo, W or Pt, were missed by 0.07 eV on average, and the difference between two that share a sheet by 0.13 eV, against 0.29 for predicting no change. Three are differences of excitons' energies that neglect their binding, so are probably too small (Baranowski 2017, Catanzaro 2023, Zhao 2024), one is converted from a valence offset (Li 2021, with Goryca 2019's gaps), and the only one from tunnelling spectra was missed by 0.26 eV (Zhang 2025). No polar sheet, no sheet of Zr, Hf or Pd, and no gap or binding energy was checked.", "properties": {"barrier for electrons": {"bar": "missed, with only five measured junctions and four independent changes, where it asks for six of each (their error in a change was 0.13 eV, against 0.29 for predicting none)", "least_change_taken_as_resolved": "0.3 eV"}}, "failed": {"barrier for holes": "an error in a change of 1.12 eV, against a bar of 0.35 and 1.07 for predicting no change, mostly through three doubtful measurements among nine"}}, "first": {"name": "MoSeS", "formula": "MoSeS", "structure_type": "trigonal prisms, like MoS₂", "edges_against_the_facing_vacuum_eV": {"r2SCAN": {"valence": -6.197, "conduction": -4.538}, "HSE06": {"valence": -6.444, "conduction": -4.41}, "HSE06_with_spin_orbit_shift": {"valence": -6.354, "conduction": -4.416}}, "edges_in_this_cell's_zone": ["K", "K"], "gap_eV": 1.938, "least_direct_gap_eV": 1.938, "vacuum_rise_from_far_to_facing_side_eV": 0.748, "before_relaxing": {"symbols": ["S", "Mo", "Se"], "cell": [[3.1571, 0.0, 0.0], [-1.57855, 2.734129, 0.0], [0.0, 0.0, 17.374148]], "positions": [[-0.0, 1.822753, 7.0], [0.0, 0.0, 8.576602], [-0.0, 1.822753, 10.374148]]}, "relaxed": {"symbols": ["S", "Mo", "Se"], "cell": [[3.239897, 0.0, 0.0], [-1.619949, 2.805833, 0.0], [0.0, 0.0, 17.215508]], "positions": [[-0.0, 1.870555, 7.0], [-0.0, 0.0, 8.522285], [-0.0, 1.870555, 10.215508]]}}, "second": {"name": "WSe2", "formula": "WSe2", "structure_type": "trigonal prisms, like MoS₂", "edges_against_the_facing_vacuum_eV": {"r2SCAN": {"valence": -5.308, "conduction": -3.622}, "HSE06": {"valence": -5.493, "conduction": -3.472}, "HSE06_with_spin_orbit_shift": {"valence": -5.248, "conduction": -3.527}}, "edges_in_this_cell's_zone": ["K", "K"], "gap_eV": 1.72, "least_direct_gap_eV": 1.72, "vacuum_rise_from_far_to_facing_side_eV": -0.0, "before_relaxing": {"symbols": ["Se", "W", "Se"], "cell": [[3.3667, 0.0, 0.0], [-1.68335, 2.915648, 0.0], [0.0, 0.0, 17.362545]], "positions": [[-0.0, 1.943765, 7.0], [0.0, 0.0, 8.681272], [-0.0, 1.943765, 10.362545]]}, "relaxed": {"symbols": ["Se", "W", "Se"], "cell": [[3.304491, 0.0, 0.0], [-1.652245, 2.861773, 0.0], [0.0, 0.0, 17.333978]], "positions": [[-0.0, 1.907849, 7.0], [-0.0, 0.0, 8.666989], [-0.0, 1.907849, 10.333978]]}}, "alignment": "type II, with electrons in MoSeS and holes in WSe₂, 0.92 eV apart", "barriers_from_first_into_second_eV": {"electron": 0.799, "hole": -1.017}, "stack": {"principal_strains": [[0.01, 0.01], [-0.0097, -0.0097]], "spacing_A": 3.455, "rigid_binding_meV_per_A2": 17.61, "rise_of_second_sheet_by_the_dipole_eV": -0.089, "before_relaxing": {"symbols": ["S", "Mo", "Se", "S", "Mo", "Se", "S", "Mo", "Se", "S", "Mo", "Se", "S", "Mo", "Se", "S", "Mo", "Se", "S", "Mo", "Se", "Se", "W", "Se", "Se", "W", "Se", "Se", "W", "Se", "Se", "W", "Se", "Se", "W", "Se", "Se", "W", "Se", "Se", "W", "Se"], "cell": [[8.657833, 0.0, 0.0], [-4.328915, 7.497904, 0.0], [0.0, 0.0, 23.888486]], "positions": [[3.7105, 0.714086, 10.215508], [5.56575, 1.071129, 8.693223], [3.7105, 0.714086, 7.0], [3.092084, 3.927474, 10.215508], [4.947334, 4.284516, 8.693223], [3.092084, 3.927474, 7.0], [0.618417, 1.785216, 10.215508], [2.473667, 2.142258, 8.693223], [0.618417, 1.785216, 7.0], [2.473668, 7.140861, 10.215508], [0.0, 0.0, 8.693223], [2.473668, 7.140861, 7.0], [1e-06, 4.998603, 10.215508], [1.855251, 5.355645, 8.693223], [1e-06, 4.998603, 7.0], [6.184167, 2.856345, 10.215508], [-0.618416, 3.213387, 8.693223], [6.184167, 2.856345, 7.0], [-3.092082, 6.069732, 10.215508], [-1.236832, 6.426775, 8.693223], [-3.092082, 6.069732, 7.0], [2.165251, 4.811559, 16.888486], [1.546834, 6.596775, 15.221497], [2.165251, 4.811559, 13.554508], [4.638917, 2.669301, 16.888486], [4.0205, 4.454516, 15.221497], [4.638917, 2.669301, 13.554508], [7.112583, 0.527043, 16.888486], [6.494167, 2.312258, 15.221497], [7.112583, 0.527043, 13.554508], [-0.926832, 3.74043, 16.888486], [-1.545249, 5.525645, 15.221497], [-0.926832, 3.74043, 13.554508], [1.546834, 1.598172, 16.888486], [0.928417, 3.383387, 15.221497], [1.546834, 1.598172, 13.554508], [-0.308415, 6.953817, 16.888486], [3.402083, 1.241129, 15.221497], [-0.308415, 6.953817, 13.554508], [5.257334, 5.882688, 16.888486], [0.31, 0.17, 15.221497], [5.257334, 5.882688, 13.554508]]}, "relaxed": {"symbols": ["S", "Mo", "Se", "S", "Mo", "Se", "S", "Mo", "Se", "S", "Mo", "Se", "S", "Mo", "Se", "S", "Mo", "Se", "S", "Mo", "Se", "Se", "W", "Se", "Se", "W", "Se", "Se", "W", "Se", "Se", "W", "Se", "Se", "W", "Se", "Se", "W", "Se", "Se", "W", "Se"], "cell": [[8.657833, 0.0, 0.0], [-4.328915, 7.497904, 0.0], [0.0, 0.0, 24.009177]], "positions": [[3.709378, 0.716571, 10.19713], [5.565671, 1.071204, 8.683639], [3.710923, 0.713763, 7.000676], [3.093108, 3.926409, 10.196663], [4.947779, 4.28398, 8.682866], [3.091794, 3.927221, 7.000594], [0.613958, 1.787245, 10.193393], [2.473301, 2.142271, 8.682871], [0.618067, 1.785312, 7.000373], [2.471742, 7.135751, 10.193538], [-0.000595, 6.6e-05, 8.68214], [2.473753, 7.140561, 7.000413], [0.001132, 4.999092, 10.197934], [1.855396, 5.354623, 8.68236], [-1.6e-05, 4.998733, 7.001914], [6.186087, 2.856065, 10.198179], [-0.619015, 3.214034, 8.682482], [6.184089, 2.856842, 7.00073], [-3.088903, 6.071028, 10.187708], [-1.235647, 6.427568, 8.68254], [-3.091717, 6.069918, 7.0], [2.165037, 4.811879, 17.008824], [1.545835, 6.597563, 15.329361], [2.163662, 4.814035, 13.64862], [4.639573, 2.669584, 17.008715], [4.01932, 4.453313, 15.330141], [4.638422, 2.668744, 13.64729], [7.112481, 0.527458, 17.009093], [6.493608, 2.312713, 15.32949], [7.113241, 0.531243, 13.651221], [-0.927325, 3.740342, 17.00824], [-1.544671, 5.52531, 15.329586], [-0.928085, 3.738682, 13.64802], [1.546969, 1.598194, 17.008908], [0.92849, 3.383717, 15.32897], [1.551398, 1.597138, 13.65118], [-0.308651, 6.953611, 17.008973], [3.403064, 1.2404, 15.330109], [-0.308125, 6.952462, 13.64852], [5.25781, 5.882205, 17.009177], [0.31058, 0.17063, 15.330578], [5.255441, 5.880595, 13.656366]]}}, "run_times": ["r²SCAN+rVV10 relaxation of a free sheet in VASP, on 10×10 k-points, 2 runs (3 atoms): 259 to 314 s each on 16 vCPUs (AMD EPYC, Intel Xeon).", "r²SCAN and HSE06 bands of a free sheet in VASP, on 18×18 k-points, 2 runs (3 atoms): 209 to 279 s each on 16 vCPUs (Intel Xeon).", "r²SCAN bands of a free sheet with spin–orbit coupling in VASP, on 36×36 k-points, 2 runs (3 atoms): 435 to 575 s each on 16 vCPUs (AMD EPYC, Intel Xeon).", "r²SCAN+rVV10 search for the stack's spacing in VASP, on 3×3 k-points (42 atoms): 944 s on 16 vCPUs (AMD EPYC).", "r²SCAN+rVV10 relaxation of the stack in VASP, on 3×3 k-points (42 atoms): 804 s on 16 vCPUs (AMD EPYC).", "r²SCAN+rVV10 energy and dipole of the stack in VASP, on 3×3 k-points (42 atoms): 725 s on 16 vCPUs (AMD EPYC).", "r²SCAN+rVV10 energy and dipole of the stack's lower sheet in VASP, on 3×3 k-points (21 atoms): 287 s on 16 vCPUs (AMD EPYC).", "r²SCAN+rVV10 energy and dipole of the stack's upper sheet in VASP, on 3×3 k-points (21 atoms): 239 s on 16 vCPUs (AMD EPYC)."]}